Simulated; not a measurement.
{"formula": "Nd4Sb3", "space_group": "I-43d", "property": "shifts of the vibrations at Γ with pressure", "method": {"name": "harmonic modes at Γ, from force constants by displacements in r²SCAN+rVV10, in cells with 2% less and more volume, with the shape and atoms relaxed", "program": "Our DFT code, with our own scripts for the modes and their slopes", "known_error": "In our only test on a metal, Sb, the slope was nearly twice the measured one, while in 14 insulators without moments, half of 62 measured slopes, all under 10 cm⁻¹ per GPa, were met within 0.4."}, "notes": ["A Grüneisen parameter is −d ln ν/d ln V, and a slope is that times the frequency over the bulk modulus, both at zero pressure and 0 K.", "In our tests, two codes' Grüneisen parameters differed by up to 0.15 for lines above 170 cm⁻¹, and mostly by up to 0.4 for those from 90 to 150, and none under 90 was compared. For a line near 90 cm⁻¹ that pressure softens fast, they were −5.9 and −4.4.", "In our tests on 20 non-magnetic metals in r²SCAN, 1.5 times the k-points along each axis changed the highest line's Grüneisen parameter by 3% or less in 18, and by 10 and 14% in the other two.", "The k-points can move a metal's low modes far: in our tests a denser mesh raised one by half in one metal, and made a large imaginary one real in another.", "Our tests of these vibrations against measurement had no crystal with a partly filled 4f shell in the core.", "The values leave out spin–orbit coupling.", "The remaining notes are on the crystal's structure and ground state.", "Nd is calculated as trivalent, with its 4f electrons held in the core, so their moment and levels are left out. Its PAW file is pslibrary's, regenerated with an added f projector that was set by agreement with VASP.", "The ground state's values with spin–orbit coupling are our DFT code's without it, plus the changes that VASP finds in r²SCAN, since our DFT code can't add it with our PAW files that hold 4f electrons in the core."], "caution": "Some of these results are doubtful; see the notes after them.", "values": {"highest_mode_slope_cm-1_per_GPa": 3.9, "highest_mode_gruneisen_parameter": 1.7, "least_gruneisen_parameter_of_modes_from_50_cm-1": 0.4, "modes": [{"frequency_cm-1": 63, "symmetry": "T2", "allowed_in": "Raman and infrared", "gruneisen_parameter": 2.2, "slope_cm-1_per_GPa": 2.1, "kinetic_energy_and_motion": "Nd 80%, Sb 20%"}, {"frequency_cm-1": 66, "symmetry": "T1", "allowed_in": "neither Raman nor infrared", "gruneisen_parameter": 1.4, "slope_cm-1_per_GPa": 1.3, "kinetic_energy_and_motion": "Nd 77%, Sb 23%"}, {"frequency_cm-1": 70, "symmetry": "T1", "allowed_in": "neither Raman nor infrared", "gruneisen_parameter": 0.9, "slope_cm-1_per_GPa": 1.0, "kinetic_energy_and_motion": "Nd 69%, Sb 31%"}, {"frequency_cm-1": 77, "symmetry": "A2", "allowed_in": "neither Raman nor infrared", "gruneisen_parameter": 0.4, "slope_cm-1_per_GPa": 0.5, "kinetic_energy_and_motion": "Sb 53%, Nd 47%"}, {"frequency_cm-1": 79, "symmetry": "E", "allowed_in": "Raman", "gruneisen_parameter": 1.5, "slope_cm-1_per_GPa": 1.8, "kinetic_energy_and_motion": "Sb 79%, Nd 21%"}, {"frequency_cm-1": 99, "symmetry": "T2", "allowed_in": "Raman and infrared", "gruneisen_parameter": 2.4, "slope_cm-1_per_GPa": 3.6, "kinetic_energy_and_motion": "Sb 69%, Nd 31%; stretches Nd–Sb"}, {"frequency_cm-1": 99, "symmetry": "A1", "allowed_in": "Raman", "gruneisen_parameter": 2.0, "slope_cm-1_per_GPa": 2.9, "kinetic_energy_and_motion": "Nd 100%"}, {"frequency_cm-1": 102, "symmetry": "T2", "allowed_in": "Raman and infrared", "gruneisen_parameter": 1.4, "slope_cm-1_per_GPa": 2.1, "kinetic_energy_and_motion": "Nd 69%, Sb 31%"}, {"frequency_cm-1": 105, "symmetry": "E", "allowed_in": "Raman", "gruneisen_parameter": 2.1, "slope_cm-1_per_GPa": 3.3, "kinetic_energy_and_motion": "Nd 88%"}, {"frequency_cm-1": 108, "symmetry": "T1", "allowed_in": "neither Raman nor infrared", "gruneisen_parameter": 1.7, "slope_cm-1_per_GPa": 2.7, "kinetic_energy_and_motion": "Nd 91%"}, {"frequency_cm-1": 117, "symmetry": "E", "allowed_in": "Raman", "gruneisen_parameter": 2.1, "slope_cm-1_per_GPa": 3.6, "kinetic_energy_and_motion": "Nd 91%"}, {"frequency_cm-1": 124, "symmetry": "A2", "allowed_in": "neither Raman nor infrared", "gruneisen_parameter": 2.7, "slope_cm-1_per_GPa": 5.0, "kinetic_energy_and_motion": "Nd 53%, Sb 47%; stretches Nd–Sb"}, {"frequency_cm-1": 144, "symmetry": "T2", "allowed_in": "Raman and infrared", "gruneisen_parameter": 1.5, "slope_cm-1_per_GPa": 3.2, "kinetic_energy_and_motion": "Sb 73%, Nd 27%; stretches Nd–Sb"}, {"frequency_cm-1": 150, "symmetry": "T2", "allowed_in": "Raman and infrared", "gruneisen_parameter": 1.5, "slope_cm-1_per_GPa": 3.5, "kinetic_energy_and_motion": "Sb 68%, Nd 32%; stretches Nd–Sb"}, {"frequency_cm-1": 150, "symmetry": "T1", "allowed_in": "neither Raman nor infrared", "gruneisen_parameter": 1.6, "slope_cm-1_per_GPa": 3.5, "kinetic_energy_and_motion": "Sb 68%, Nd 32%; stretches Nd–Sb"}, {"frequency_cm-1": 154, "symmetry": "T1", "allowed_in": "neither Raman nor infrared", "gruneisen_parameter": 1.7, "slope_cm-1_per_GPa": 3.9, "kinetic_energy_and_motion": "Sb 69%, Nd 31%; stretches Nd–Sb"}], "bulk_modulus_GPa": 66}, "structure": {"cell": {"a": 9.46}, "sites": [["Nd", "16c", 0.0704, 0.0704, 0.0704], ["Sb", "12a", 0.375, 0, 0.25]], "relaxed_in": "r²SCAN+rVV10", "starting_structure": "a measured one from the Crystallography Open Database"}, "ground_state": {"method": "r²SCAN+rVV10", "program": "our DFT code", "energy_above_hull_meV_per_atom": 9, "magnetic_order_without_4f_moments": "none"}, "notes_on_the_results": {"notes": ["If it's really a metal, free electrons largely hide the infrared lines.", "A separate calculation of its harmonic spectrum, by frozen waves, found no imaginary mode at its own wavevectors."]}, "run_times": {"this_property": ["Our DFT code, r²SCAN+rVV10 relaxation in a fixed cell, 3 runs (14 atoms, 6×6×6 k-mesh, 3 steps): 34 to 41 s each on 16 vCPUs (Intel Xeon), summing to 1.8 min.", "Our DFT code, r²SCAN+rVV10 finite-difference Γ-point phonons with their ground state, 3 runs (14 atoms, 6×6×6 k-mesh): 7.5 to 9.2 min each on 16 vCPUs (Intel Xeon), summing to 26 min.", "Together these used 7.4 vCPU-hours."]}}